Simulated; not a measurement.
{"formula": "SrMgPt4", "space_group": "F-43m", "property": "plasma frequency and Fermi velocity", "method": {"name": "r²SCAN", "program": "The DFT code and BoltzTraP2 26.3.1", "known_error": "In our tests on 28 metals, its plasma frequencies missed the measured ones by 13% in the median and were mostly too high, most of all in the magnets Fe and FeSn, at 1.7 and 2.6 times the measured."}, "notes": ["BoltzTraP2 interpolated the bands from 72 irreducible k-points. The sums over the Fermi surface are at 300 K, without spin–orbit coupling. The plasma frequency is Drude's, unscreened. All electrons are taken to have one mean free path λ, which isn't calculated. Correlations that make electrons heavier are left out."], "structure": {"cell": {"a": 7.64}, "sites": [["Sr", "4a", 0, 0, 0], ["Mg", "4c", 0.25, 0.25, 0.25], ["Pt", "16e", 0.6244, 0.6244, 0.6244]], "relaxed_in": "r²SCAN", "starting_structure": "a calculated one from the Alexandria database"}, "values": {"plasma_frequency_eV": 4.75, "rms_fermi_velocity_1e5_m_per_s": 3.59, "resistivity_times_mean_free_path_1e-16_ohm_m2": 9.88}, "ground_state": {"method": "r²SCAN", "program": "dft", "energy_above_hull_meV_per_atom": 86, "magnetic_order": "none"}, "notes_on_the_results": {"notes": ["On their own k-mesh, these sums have 1.25 states per eV and atom at the Fermi level."]}, "run_times": {"this_property": ["r²SCAN single point with band energies, 3 runs (6 atoms, 432 k-points): from 11 s (bands at 35 k-points) to 57 s (bands at 320 k-points) on 4 vCPUs (Intel Xeon), summing to 82 s.", "BoltzTraP2, band interpolation and Boltzmann transport, 2 runs (6 atoms, 6 bands): 10 s (35 irreducible k-points) and 10 s (72 irreducible k-points) on 4 vCPUs (Intel Xeon).", "Together these used 6.8 vCPU-minutes."]}}